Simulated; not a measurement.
{"formula": "Fe2ScSnO6", "space_group": "P1", "property": "piezoelectric response", "method": {"name": "r²SCAN+U (U = 2.5 eV on Fe), from the Berry phases and stresses of strained cells, the Born charges and the vibrations at Γ, at 0 K, with those charges from Berry phases, and with the electronic permittivity in HSE06, in its magnetic order", "program": "dft", "known_error": "In our tests of r²SCAN on three crystals like wurtzite, d₃₃ was 2 to 20% from the measured one, and a soft crystal's coefficients, or those whose electrons' and atoms' parts largely cancel, can be much further off; none of those tests was on a magnet."}, "notes": ["Perturbation theory here doesn't take r²SCAN with spin, so the electronic permittivity, on which k² and g rest in part, is HSE06's. In our tests HSE06's electronic permittivity was 5% below the measured one in MnO, and 7 to 25% below PBEsol+U's in four oxides.", "The coefficients are the independent ones of one domain, in Voigt's notation, with x along a and y in the plane of a and b. e is for a held strain, and d for a free crystal. Both change sign in the inverted crystal.", "The values leave out spin–orbit coupling.", "The remaining notes are on the crystal's structure and ground state.", "In our tests on oxides, the gap in r²SCAN with a U missed measured ones by 0.5 eV on average, and was about as often too wide as too narrow.", "r²SCAN+U can choose the wrong magnetic order, or give one to a crystal that really has none."], "caution": "The crystal's structure or ground state is in some doubt; see the notes after the results.", "values": {"largest_longitudinal_e_C_per_m2": 0.57, "largest_longitudinal_d_pC_per_N": 2.5, "largest_shear_d_pC_per_N": 7.0, "size_of_hydrostatic_d_pC_per_N": 1.6, "largest_longitudinal_g_mV_m_per_N": 17.8, "largest_thickness_coupling_k2_percent": 0.8, "largest_shear_thickness_coupling_k2_percent": 1.9, "largest_clamped_film_e31f_C_per_m2": 0.79, "largest_harvesting_figure_GPa": 4.5, "e_C_per_m2": {"e11": 0.13, "e12": -0.04, "e13": 0.05, "e14": -0.38, "e15": 0.06, "e16": -0.09, "e21": -0.09, "e22": 0.18, "e23": -0.01, "e24": -0.32, "e25": 0.06, "e26": -0.07, "e31": 0.39, "e32": 0.23, "e33": 0.3, "e34": -0.07, "e35": 0.21, "e36": -0.03}, "d_pC_per_N": {"d11": 0.6, "d12": -0.3, "d13": 0.0, "d14": -5.8, "d15": 0.4, "d16": -1.8, "d21": -0.8, "d22": 1.2, "d23": -0.3, "d24": -5.0, "d25": 0.6, "d26": -1.4, "d31": 0.9, "d32": 0.0, "d33": 0.6, "d34": -0.8, "d35": 2.4, "d36": -0.6}}, "structure": {"cell": {"a": 5.236, "b": 5.253, "c": 5.597, "alpha": 117.18, "beta": 90.78, "gamma": 119.86}, "sites": [["Fe", "1a", 0, 0, 0], ["Fe", "1a", 0.4889, 0.9829, 0.4843], ["Sc", "1a", 0.2787, 0.5619, 0.8598], ["Sn", "1a", 0.7847, 0.5761, 0.3728], ["O", "1a", 0.0842, 0.4936, 0.1807], ["O", "1a", 0.1957, 0.0732, 0.6611], ["O", "1a", 0.3928, 0.0835, 0.1739], ["O", "1a", 0.5892, 0.7855, 0.6717], ["O", "1a", 0.675, 0.7722, 0.1816], ["O", "1a", 0.8696, 0.4536, 0.6613]], "relaxed_in": "r²SCAN+U (U = 2.5 eV on Fe)", "starting_structure": "a calculated one from the Alexandria database"}, "ground_state": {"method": "r²SCAN+U", "program": "dft", "energy_above_hull_meV_per_atom": 30, "magnetic_order": "ferrimagnetic"}, "notes_on_the_results": {"notes": ["Elastic constants, with the atoms free and no field: C₁₁ = 318, C₁₂ = 160, C₁₃ = 131, C₂₂ = 299, C₂₃ = 124, C₃₃ = 256, C₄₄ = 67.6, C₅₅ = 82.1 and C₆₆ = 82.5 GPa, among others.", "The longitudinal e is largest in size along (x, y, z) = (0.63, −0.20, 0.75), at +0.57 C/m². Of that, +0.02 comes from the electrons with the atoms held, and +0.55 from the atoms' shifts.", "A plate's most nearly longitudinal thickness vibration has a coupling k² of up to 0.8%, with the plate's normal along (x, y, z) = (0.60, −0.20, 0.78). Along it, the static permittivity with the cell held is 16.2, and the stiffness against stretching is 293 GPa. A shear thickness vibration's k² is up to 1.9%, with the normal along (x, y, z) = (0.31, 0.95, 0.00). Its motion is along (x, y, z) = (0.31, −0.11, 0.94), with an e of 0.40 C/m² in size and a stiffness at zero field of 63.3 GPa. The static permittivity along that normal is 15.2.", "In a film that its substrate holds in the plane, the transverse coefficient e₃₁,f, which is the charge on its faces for a stretch in the plane, is up to 0.79 C/m² in size, with the film's normal along (x, y, z) = (0.54, 0.72, 0.43). With that normal, e₃₁,f is +0.79 C/m² for a stretch along (x, y, z) = (−0.37, 0.67, −0.65), against 0.00 for one across that. Of the +0.79, +0.19 comes from the electrons with the atoms held, and +0.60 from the atoms' shifts, to which the vibration at 285 cm⁻¹ (67% O, 16% Fe and 15% Sc, by kinetic energy) gives +0.58. The harvesting figure e₃₁,f²/ε is up to 4.5 GPa, with the normal along (x, y, z) = (0.55, 0.72, 0.42), where the film's relative permittivity is 15.8.", "In size, the largest longitudinal d is 2.5 pC/N, along (x, y, z) = (−0.12, −0.88, 0.46). The largest voltage coefficient g of a plate with electrodes on its faces, which is d over the free crystal's permittivity, both along its normal, is 17.8 mV m/N, along (x, y, z) = (−0.09, −0.90, 0.44). The largest shear coefficient of any cut is 7.0 pC/N in size, with the field along (x, y, z) = (0.91, 0.41, 0.00), and the shear in the plane normal to the field. The hydrostatic coefficient, which is the polarisation that an equal pressure on all sides gives, is 1.6 pC/N in size.", "For comparison, the crystal was relaxed again and calculated wholly in PBEsol, with a U of 3.5 eV on Fe. Its volume there is 0.7% smaller. Its gap on the k-mesh is then 1.04 eV. That gives a largest longitudinal e of 0.58 C/m² and d of 2.9 pC/N. That relaxation, and any run in PBEsol with phonons or Berry phases, count in this record's times, but not in its values.", "The remaining notes are on the crystal's structure and ground state.", "The lowest calculated mixture of competing phases rests on the fitted energy of Fe, with which that metal's compounds are usually off by 0.1 eV for each of its atoms, and seldom by over 0.3. Alloys and other metal-rich compounds of Fe are left out in r²SCAN+U, and one of them might lower the mixture."]}, "run_times": {"this_property": ["r²SCAN+U finite-difference Γ-point phonons with their ground state (10 atoms, 5×5×5 k-mesh, spin-polarised): 15 min on 16 vCPUs (Intel Xeon).", "r²SCAN+U single point with Berry-phase polarisation, 61 runs (10 atoms, 6×6×6 k-mesh, spin-polarised): 27 to 76 s each on 16 vCPUs (Intel Xeon), summing to 39 min.", "r²SCAN+U single point with Berry-phase polarisation, 13 runs (10 atoms, 5×5×5 k-mesh, spin-polarised): 76 s to 2.2 min each on 4 vCPUs (Intel Xeon), summing to 22 min.", "HSE06 single point (10 atoms, 48 k-points, spin-polarised): 5.9 min on 16 vCPUs (Intel Xeon).", "HSE06 DFPT permittivity and Born charges with their ground state (10 atoms, 48 k-points, further k-points of its own for the field's response, spin-polarised): 7.6 min on 16 vCPUs (Intel Xeon).", "PBEsol+U single point, 4 runs (10 atoms, spin-polarised): from 10 s (48 k-points, light settings) to 27 s (100 k-points) on 4 vCPUs (Intel Xeon), summing to 73 s.", "PBEsol+U search for the lowest filling of the orbitals, 2 runs (10 atoms, 3×3×3 k-mesh, spin-polarised, light settings): 10 to 44 s each on 4 vCPUs (Intel Xeon).", "PBEsol+U relaxation, 2 runs (10 atoms, spin-polarised): 34 s (7×7×7 k-mesh, 2 steps) and 36 s (100 k-points, 8 steps) on 16 vCPUs (Intel Xeon).", "PBEsol+U single point with band energies, 3 runs (10 atoms, 7×7×7 k-mesh, spin-polarised): from 24 s (bands at 45 k-points) to 49 s (bands at 261 k-points) on 16 vCPUs (Intel Xeon), summing to 2.0 min.", "PBEsol+U DFPT Γ-point phonons, permittivity and Born charges with their ground state (10 atoms, 5×5×5 k-mesh, 6×6×6 k-mesh for the field's response in a reduced basis, 640-point k-mesh for the sum of the electric susceptibility, spin-polarised): 14 min on 16 vCPUs (Intel Xeon).", "PBEsol+U single point with Berry-phase polarisation, 13 runs (10 atoms, 294 k-points, spin-polarised): 24 to 45 s each on 16 vCPUs (Intel Xeon), summing to 7.5 min.", "Together these used 26 vCPU-hours."]}}